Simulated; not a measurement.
{"formula": "V6PtSn", "space_group": "Pm-3", "property": "relaxed structure and formation energy", "method": {"name": "r²SCAN", "program": "dft", "known_error": "On magnetic metals in our tests, it missed measured formation enthalpies by 0.08 eV per atom and volumes by 2% on average. Its competing phases and elements may have used any of our builds. Put on one zero, their energies agreed within 0.13 meV per atom in nine of ten, but about one magnetic run in fifty ended in another state."}, "notes": ["A learned potential took the relaxation's first steps, and DFT finished it. No distortion of lower symmetry was looked for, except any that an order of spins or orbitals brings, so the crystal may be unstable against one.", "The values with spin–orbit coupling rest on a further run, with no atom moved and the spins started along c. All the others leave it out.", "The hull is built from a list of measured and predicted phases of these elements, in the same method. Most of those were relaxed by a learned potential and then loosely by DFT, which in a few left the potential's cell as it was.", "In our tests the cohesive energies of 22 transition metals missed by 0.4 eV per atom on average, and a compound carries its elements' errors in proportion.", "The states at the Fermi level are averaged over about 0.1 eV.", "The formation energy is relative to bcc V, fcc Pt and grey Sn.", "Our list of phases has no other structure of this formula, so none was compared.", "r²SCAN puts grey tin, the reference for Sn, about 0.1 eV per atom too far below white tin, the metal (against the real difference in Mehl et al., arXiv:2010.07168). So a metal's formation energy can be about 0.1 eV too high for each Sn atom, as our fit to measured intermetallics also finds, with a wide scatter. That changes its energy above the hull only where elemental Sn is a competing phase."], "caution": "Some of these results are doubtful; see the notes after them.", "values": {"formation_energy_eV_per_atom": -0.269, "energy_above_hull_meV_per_atom": 65, "cohesive_energy_eV_per_atom": 4.89, "band_gap_eV": 0.0, "states_at_fermi_level_per_eV_per_atom": 1.03, "unenhanced_sommerfeld_coefficient_mJ_per_K2_per_mol_of_atoms": 2.42, "density_g_per_cm3": 8.81, "volume_Å3_per_atom": 14.6, "magnetic_order": "antiferromagnetic", "kind_of_order_is_decided_in_this_method": true, "net_moment_μB_per_formula_unit": 0.0, "formation_energy_with_spin_orbit_eV_per_atom": -0.276, "band_gap_with_spin_orbit_eV": 0.0, "states_at_fermi_level_with_spin_orbit_per_eV_per_atom": 1.01, "dimensions_of_bonding": 3, "is_polar": false, "nearest_neighbours_Å": {"V–V": 2.36, "V–Pt": 2.71, "V–Sn": 2.75}, "neighbours": {"V": "10 V (1 at 2.36, 1 at 2.53 and 8 at 2.99 Å), 2 Pt at 2.71 Å and 2 Sn at 2.75 Å", "Pt": "12 V at 2.71 Å [distorted icosahedron]", "Sn": "12 V at 2.75 Å [icosahedron]"}, "lowest_mixture_of_other_formulas": [{"formula": "V13Pt3", "space_group": "Fm-3", "share_of_atoms": 0.5, "formation_energy_eV_per_atom": -0.419, "structure_is_from": "our own calculations"}, {"formula": "V2Sn", "space_group": "I4/mmm", "share_of_atoms": 0.375, "formation_energy_eV_per_atom": -0.17, "structure_is_from": "OQMD"}, {"formula": "V3Pt", "space_group": "Pm-3n", "share_of_atoms": 0.125, "formation_energy_eV_per_atom": -0.492, "structure_is_from": "the Materials Project"}], "energy_above_that_mixture_meV_per_atom": 65}, "structure": {"cell": {"a": 4.888}, "sites": [["V", "6f", 0.2411, 0, 0.5], ["Pt", "1a", 0, 0, 0], ["Sn", "1b", 0.5, 0.5, 0.5]], "relaxed_in": "r²SCAN", "before_relaxation": {"source": "a calculated one from the Open Quantum Materials Database", "space_group": "Pm-3", "cell": {"a": 4.865}, "sites": [["V", "6f", 0.2375, 0, 0.5], ["Pt", "1a", 0, 0, 0], ["Sn", "1b", 0.5, 0.5, 0.5]]}}, "notes_on_the_results": {"notes": ["DFT often gives a metal weak moments that the real one lacks, so this one's may not be real.", "In its magnetic order, a distortion strains the crystal by up to 0.8% and shifts atoms by up to 0.02 Å, which is averaged out in the structure that is given."]}, "run_times": {"relaxation_and_ground_state": ["The learned potential PET-OMat, first guess at the structure, which DFT may not use (8 atoms): 10 s on 4 vCPUs (AMD EPYC).", "r²SCAN single point, 9 runs (8 atoms): from 7 s (432 k-points, light settings) to 55 s (432 k-points, spin-polarised, light settings) on 4 vCPUs (AMD EPYC), summing to 3.8 min.", "r²SCAN single point, 5 runs (spin-polarised): from 11 s (16 atoms, 6×6×6 k-mesh, light settings) to 30 s (16 atoms, 216 k-points, light settings) on 16 vCPUs (AMD EPYC), summing to 86 s.", "r²SCAN relaxation, 5 runs (8 atoms, 432 k-points, spin-polarised): from 9 s (5 steps) to 22 s (6 steps) on 16 vCPUs (AMD EPYC), summing to 69 s.", "r²SCAN single point with band energies (8 atoms, 686 k-points, bands at 342 k-points, spin-polarised): 40 s on 16 vCPUs (AMD EPYC).", "r²SCAN single point with density of states (8 atoms, 175 k-points, 1,400-point k-mesh for the density of states, spin-polarised): 17 s on 16 vCPUs (AMD EPYC).", "r²SCAN+SOC single point with density of states (8 atoms, 175 k-points, 1,400-point k-mesh for the density of states): 2.6 min on 16 vCPUs (AMD EPYC).", "Together these used 1.9 vCPU-hours."]}}